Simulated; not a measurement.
{"formula": "InSb", "space_group": "F-43m", "property": "relaxed structure and ground state", "method": {"name": "revPBE+D3", "program": "dft", "in_general": "The crystal is relaxed with density functional theory in a plane-wave PAW code, using revPBE+D3, with spin. That is revPBE, a GGA functional, with the D3(BJ) correction for dispersion forces. DFT starts from a learned potential's guess (PET-MAD or PET-OMat) where that lies near the starting structure, and from the starting structure too where the guess goes far. A few collinear magnetic orders are tried wherever a moment survives, and the relaxation keeps the starting symmetry unless such an order lowers it. All this is at 0 K, for perfectly ordered crystals, without zero-point energy, spin–orbit coupling or a Hubbard U."}, "values": {"volume_Å3_per_atom": 34.64, "density_g_per_cm3": 5.67, "formation_energy_eV_per_atom": 0.007, "band_gap_eV": 0.0, "magnetic_order": "none"}, "structure": {"cell": {"a": 6.52}, "sites": [["In", "4a", 0, 0, 0], ["Sb", "4c", 0.25, 0.25, 0.25]], "relaxed_in": "revPBE+D3", "starting_structure": "a measured one from the Crystallography Open Database", "before_relaxation": {"space_group": "F-43m", "cell": {"a": 6.487}, "sites": [["In", "4a", 0, 0, 0], ["Sb", "4c", 0.25, 0.25, 0.25]]}}, "measured": ["Measured at an unlisted temperature: a = 6.478 Å (Wyckoff, Crystal Structures, volume 1, 1963; COD 9008853). The relaxed volume is 2.0% larger.", "The calculation began from the structure of COD 1538815 (Kolm et al., Physical Review 108, 965, 1957)."], "notes_on_the_results": {"notes": ["Relaxed InSb: space group F-43m, 2 atoms in the primitive cell, 34.64 Å³ per atom, 5.67 g/cm³", "Neighbours: In has 4 Sb at 2.82 Å [tetrahedron]. Sb has 4 In at 2.82 Å [tetrahedron].", "Formation energy: 0.007 eV per atom, from fcc In (space group Fm-3m, not its usual form) and rhombohedral Sb (space group R-3m).", "Magnetism: no moments survive from a start with parallel spins.", "Band gap (revPBE+D3): none, or under 0.05 eV, as the valence and conduction bands touch or nearly do. The density of states at the Fermi level, averaged over about 0.1 eV, is under 0.02 per eV per atom."]}, "run_times": {"this_calculation": ["revPBE+D3 single point, 3 runs (2 atoms): from 1 s (9×9×9 k-mesh, light settings) to 3 s (9×9×9 k-mesh, spin-polarised, light settings) on 4 vCPUs (Intel Xeon), summing to 6 s.", "revPBE+D3 relaxation, 2 runs (2 atoms, 4 steps): 11 s (11×11×11 k-mesh) and 19 s (15×15×15 k-mesh) on 4 vCPUs (Intel Xeon).", "revPBE+D3 single point with band energies, 3 runs (2 atoms, 9×9×9 k-mesh): from 1 s (bands at 2 k-points) to 7 s (bands at 332 k-points) on 4 vCPUs (Intel Xeon), summing to 11 s.", "s-dftd3, D3 dispersion energies at several volumes (2 atoms): 1 s on 4 vCPUs (AMD EPYC).", "Together these used 3.2 vCPU-minutes."]}}